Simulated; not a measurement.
{"formula": "YMo2SbO9", "space_group": "C2/c", "property": "point defect", "of": {"defect": "O vacancy", "site": ["O", "8f", 0.0806, 0.0147, 0.899]}, "method": {"name": "HSE06 supercell at one k-point, with the atoms held where r²SCAN left them after a search in PBEsol, and corrected for its size", "program": "VASP 6.6.1, with our DFT code for the band gap and the permittivities, and pydefect 0.10.1 for the correction", "known_error": "Seven anion vacancies' levels were 0.5 eV from measured ones on average."}, "notes": ["VASP then ran HSE06 on four of the defect's structures and on the perfect cell, with the atoms held. Those are the states that were stable in r²SCAN or might become so, and the hybrid hasn't tested any other charge. The valence-band top is the perfect cell's highest level, moved by r²SCAN's step from its k-point to the true top, and the gap of 4.2 eV is HSE06's by our DFT code. These values leave out spin–orbit coupling, which hardly changes the ground state's gap.", "The remaining notes are on the crystal's structure and ground state.", "In a wide-gap oxide of Ti, V, Nb, Ta, Mo or W, the gap in r²SCAN is typically 0 to 15% below the measured edge of absorption, by our tests."], "caution": "Some of these results are doubtful; see the notes after them.", "values": {"host_band_gap_eV": 4.23, "stable_charges": [2, 1, 0, -1], "transition_levels": [{"charges": "+2/+1", "above_valence_band_eV": 2.35, "below_conduction_band_eV": 1.88}, {"charges": "+1/0", "above_valence_band_eV": 3.58, "below_conduction_band_eV": 0.65}, {"charges": "0/-1", "above_valence_band_eV": 3.84, "below_conduction_band_eV": 0.38}]}, "structure": {"cell": {"a": 12.914, "b": 14.119, "c": 10.712, "beta": 123.86}, "sites": [["Y", "4e", 0, 0.1258, 0.25], ["Y", "4e", 0, 0.6714, 0.25], ["Mo", "8f", 0.1533, 0.1067, 0.0267], ["Mo", "8f", 0.2464, 0.1879, 0.6957], ["Sb", "8f", 0.135, 0.4822, 0.5343], ["O", "8f", 0.0182, 0.4416, 0.6011], ["O", "8f", 0.0806, 0.0147, 0.899], ["O", "8f", 0.0831, 0.2141, 0.9341], ["O", "8f", 0.1176, 0.263, 0.2729], ["O", "8f", 0.1343, 0.0883, 0.176], ["O", "8f", 0.1402, 0.1648, 0.5046], ["O", "8f", 0.1791, 0.269, 0.7549], ["O", "8f", 0.1876, 0.4085, 0.9231], ["O", "8f", 0.2133, 0.4232, 0.2013]], "relaxed_in": "r²SCAN", "starting_structure": "a calculated one from the Materials Project"}, "ground_state": {"method": "r²SCAN", "program": "our DFT code", "energy_above_hull_meV_per_atom": 0, "magnetic_order": "none"}, "notes_on_the_results": {"notes": ["Charges from +2 to −2 were calculated, in a supercell of 52 atoms whose images lie 9.6 Å apart. There, at one mean-value k-point, away from Γ, VASP relaxed eleven defect structures with PBEsol, and then, with r²SCAN, the best at each charge that the defect held. A relaxation stops, often at its first step in the second functional, once it is predicted to gain under 4 meV more in the first or 8 meV in the second, and that gain is counted. One that runs out of steps may have up to 50 meV left. The size correction (after Kumagai and Oba) uses a static permittivity of 9.2 to 13.6 by axis. Of three sites it is on the one that is lowest at a charge of +2, by 0.13 and 0.13 eV in PBEsol. Its other charges were started only there, and on another site its levels may differ. Of the nine sites that O has, only three were calculated.", "As the Fermi level rises through the gap, the defect's charge goes from +2 to +1, then 0, then −1. (+2/+1) lies 2.35 eV above the valence-band top and 1.88 eV below the conduction-band bottom. (+1/0) lies 3.58 eV above the valence-band top and 0.65 eV below the conduction-band bottom. (0/−1) lies 3.84 eV above the valence-band top and 0.38 eV below the conduction-band bottom.", "Counting from the valence-band top, the study from r²SCAN's energies, in the same gap, has (+2/+1) at 2.31 eV; (+1/0) at 3.53 eV; (0/−1) at 3.70 eV.", "At a charge of +2, its nearest Mo (at first 1.73 Å away) moves about 0.8 Å outwards. At a charge of +1, with one unpaired electron and 83% of the atoms' spin on one Mo, its nearest Mo (at first 1.73 Å away) moves about 0.85 Å outwards. At a charge of 0, its nearest Mo (at first 1.73 Å away) moves about 0.1 Å inwards. At a charge of −1, with one unpaired electron and 84% of the atoms' spin on one Mo, its nearest Mo (at first 1.73 Å away) moves about 0.05 Å inwards.", "At a charge of 0, HSE06 leaves a force of 0.9 eV/Å, net of any in the perfect cell, on an atom, so that state might gain up to some tenths of an eV by relaxing.", "In the study in r²SCAN, the last electron at a charge of −1 is bound hardly more deeply, if at all, than one that traps itself in the perfect crystal, which gains 0.73 eV with its self-interaction avoided. So it may belong or pass to the host, and that charge may not be stable. In such a compound of Mo, HSE06's gap may be too wide as well as too narrow, and the levels' depths err with it."]}, "run_times": {"this_property": ["Our DFT code, r²SCAN single point (52 atoms, 18 k-points): 14 s on 16 vCPUs (AMD EPYC).", "Our DFT code, HSE06 single point with band energies (52 atoms, 8 k-points, bands at 2 k-points): 4.5 min on 32 vCPUs (AMD EPYC).", "Our DFT code, r²SCAN single point with band energies (52 atoms, 3×3×3 k-mesh, bands at 4 k-points): 19 s on 16 vCPUs (AMD EPYC).", "Our DFT code, r²SCAN DFPT Γ-point phonons, permittivity and Born charges with their ground state (52 atoms, 18 k-points, further k-points of its own for the field's response): 5.3 min on 16 vCPUs (AMD EPYC).", "pydefect, finite-size charge corrections, 17 runs: 1 to 3 s each on 4 vCPUs, summing to 41 s.", "Its runs, timed or not, include those on the perfect crystal, and the semilocal search for the defect's structures."]}}